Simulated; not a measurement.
{"formula": "C15H17Cl2NO2", "space_group": "P-1", "property": "spin–orbit splittings at the band edges", "method": {"name": "r²SCAN with spin–orbit coupling", "program": "dft", "known_error": "In our tests on 11 semiconductors with no atom heavier than tellurium, r²SCAN's split-off energies were typically 5% under the measured ones (in Carrier and Wei, arXiv:cond-mat/0403409), while its gaps are usually too narrow, and its spin splittings have had only one test against measurement (Sakano et al., arXiv:1205.3005)."}, "notes": ["The bands, and so the gap, were made self-consistent with spin–orbit coupling, with no atom moved.", "The crystal has an inversion, which with time reversal keeps every level twofold, so no band's spins are split.", "Coordinates of k are in the reciprocal axes of the conventional cell.", "The remaining notes are on the crystal's structure and ground state.", "In a crystal of molecules, the gap in r²SCAN+rVV10 was typically 35 to 45% narrower than by G₀W₀ in our tests."], "structure": {"cell": {"a": 8.406, "b": 9.664, "c": 9.773, "alpha": 89.15, "beta": 112.7, "gamma": 104.58}, "sites": [["C", "2i", -0.0088, 0.0661, 0.1793], ["C", "2i", 0.0298, 0.6885, 0.843], ["C", "2i", 0.0516, 0.8044, 0.4537], ["C", "2i", 0.1041, 0.8321, 0.8365], ["C", "2i", 0.1465, 0.3556, 0.1692], ["C", "2i", 0.1655, 0.1129, 0.1881], ["C", "2i", 0.2026, 0.3258, 0.7681], ["C", "2i", 0.2276, 0.4693, 0.6964], ["C", "2i", 0.2248, 0.5122, 0.1718], ["C", "2i", 0.2561, 0.2697, 0.5666], ["C", "2i", 0.2459, 0.2564, 0.1845], ["C", "2i", 0.2686, 0.4327, 0.5622], ["C", "2i", 0.3773, 0.3027, 0.8819], ["C", "2i", 0.4359, 0.2399, 0.6572], ["C", "2i", 0.4829, 0.6933, 0.182], ["H", "2i", 0.0671, 0.0448, 0.8097], ["H", "2i", 0.0787, 0.7109, 0.5155], ["H", "2i", 0.1048, 0.6099, 0.8556], ["H", "2i", 0.0954, 0.897, 0.5348], ["H", "2i", 0.1054, 0.3146, 0.819], ["H", "2i", 0.1029, 0.5013, 0.658], ["H", "2i", 0.1324, 0.8251, 0.3874], ["H", "2i", 0.1699, 0.4535, 0.4582], ["H", "2i", 0.1999, 0.2133, 0.4555], ["H", "2i", 0.3319, 0.5566, 0.7742], ["H", "2i", 0.3476, 0.1967, 0.9216], ["H", "2i", 0.3834, 0.2902, 0.1957], ["H", "2i", 0.3998, 0.4953, 0.5696], ["H", "2i", 0.3823, 0.7453, 0.1124], ["H", "2i", 0.4344, 0.3817, 0.9785], ["H", "2i", 0.4134, 0.1236, 0.6598], ["H", "2i", 0.4685, 0.7232, 0.3948], ["O", "2i", 0.1478, 0.6023, 0.1741], ["O", "2i", 0.3893, 0.5412, 0.173], ["N", "2i", 0.1359, 0.214, 0.6435], ["Cl", "2i", 0.2881, -0.0116, 0.2095], ["Cl", "2i", 0.3216, 0.8865, 0.8472]], "relaxed_in": "r²SCAN+rVV10", "starting_structure": "a measured one from the Crystallography Open Database"}, "values": {"r²SCAN_gap_without_the_coupling_eV": 2.46, "r²SCAN_gap_with_the_coupling_eV": 2.46, "valence_top_at": "Γ", "conduction_bottom_at": "zone-boundary point k = (0.5, 0, 0)", "valence_spin_splitting_meV": 0, "valence_spin_splitting_coefficient_α_eV_Å": 0, "conduction_spin_splitting_meV": 0, "conduction_spin_splitting_coefficient_α_eV_Å": 0}, "ground_state": {"method": "r²SCAN+rVV10", "program": "dft", "energy_above_hull_meV_per_atom": 217, "magnetic_order": "none"}, "notes_on_the_results": {"notes": ["Without the coupling, neither edge is a threefold level that lies clear of the other bands, so no split-off energy is given.", "The remaining notes are on the crystal's structure and ground state.", "Its volume ends 7% smaller than in the measured structure from which it began. The calculation leaves out thermal and zero-point expansion."]}, "run_times": {"this_property": ["r²SCAN single point, 2 runs (74 atoms): 12 s (18 k-points) and 79 s (60 k-points) on 16 vCPUs.", "r²SCAN single point with band energies, 2 runs (74 atoms, 18 k-points): 25 s (bands at 69 k-points) and 41 s (bands at 44 k-points) on 16 vCPUs.", "r²SCAN+SOC single point with band energies (74 atoms, 18 k-points, with a search for the band edges over many further k-points): 21 s on 16 vCPUs (AMD EPYC).", "Together these used 47 vCPU-minutes."]}}